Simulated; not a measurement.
{"formula": "La2Mg15Zn2", "space_group": "R-3m", "property": "electric field gradients and quadrupole couplings", "method": {"name": "r²SCAN", "program": "dft", "known_error": "In our tests on 74 crystals, 83 quadrupole couplings of various elements lay typically 10% from the measured ones, and within 25% four times in five, though small ones can be far off."}, "notes": ["The gradients are for atoms at rest. Vzz is the tensor's principal value of largest size. A coupling is the size of eQVzz/h, for the isotope's tabulated quadrupole moment Q (Stone, IAEA, INDC(NDS)-0833, 2021). A site's number counts its element's sites in the structure's order."], "caution": "Some of these results are doubtful; see the notes after them.", "structure": {"cell": {"a": 10.168, "c": 15.075}, "sites": [["La", "6c", 0, 0, 0.3257], ["Mg", "9d", 0.5, 0, 0.5], ["Mg", "18f", 0.2942, 0, 0], ["Mg", "18h", 0.1654, 0.8346, 0.4862], ["Zn", "6c", 0, 0, 0.0925]], "relaxed_in": "r²SCAN", "starting_structure": "a calculated one from the Alexandria database"}, "values": {"sites": {"La": {"Vzz_1e21_V_per_m2": -0.43, "asymmetry": 0.0, "Vzz_axis": "along c (towards a neighbouring Zn)", "isotope": "139La", "quadrupole_coupling_size_MHz": 2.12, "highest_NQR_line_MHz": 0.455}, "Mg1": {"Vzz_1e21_V_per_m2": 0.7, "asymmetry": 0.79, "isotope": "25Mg", "quadrupole_coupling_size_MHz": 3.37, "highest_NQR_line_MHz": 0.921}, "Mg2": {"Vzz_1e21_V_per_m2": 0.93, "asymmetry": 0.86, "isotope": "25Mg", "quadrupole_coupling_size_MHz": 4.48, "highest_NQR_line_MHz": 1.21}, "Mg3": {"Vzz_1e21_V_per_m2": 0.69, "asymmetry": 0.96, "isotope": "25Mg", "quadrupole_coupling_size_MHz": 3.31, "highest_NQR_line_MHz": 0.882}, "Zn": {"Vzz_1e21_V_per_m2": -2.0, "asymmetry": 0.0, "isotope": "67Zn", "quadrupole_coupling_size_MHz": 5.9, "highest_NQR_line_MHz": 1.77}}}, "ground_state": {"method": "r²SCAN", "program": "dft", "energy_above_hull_meV_per_atom": 55, "magnetic_order": "none"}, "notes_on_the_results": {"notes": ["At Mg1, Mg2, Mg3 and Zn, a coarser mesh of k-points may change the gradient by up to a quarter, or by 0.04 × 10²¹ V/m² where it is small.", "Where the asymmetry is near 1, Vzz's sign and axis say little."]}, "run_times": {"this_property": ["r²SCAN single point with electric field gradients, 2 runs (19 atoms): 17 s (200 k-points) and 21 s (500 k-points) on 16 vCPUs (AMD EPYC)."]}}